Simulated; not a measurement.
{"series": "A free film of a compound in the phase tetragonal (P4₂/nmc) with (100) faces, 8 layers of cations thick, at its crystal's own lattice, with 1 × (HF taken up) on each face of the cell", "what_changes": "the compound", "about": "These values are gathered from the members' own records, and the series may have further members that aren't given here. A pair of members is compared in the methods that have both. The methods disagree on it if two put it in opposite orders, each by more than any stated margin, and it's otherwise too close to tell if one is within that margin. Signs are counted likewise. A percentage is null where the mean size is within the margin. Agreement between methods doesn't show that they're right.", "quantities": [{"quantity": "the mean surface energy of its two faces, against free HF at 0 K, in J/m²", "methods_and_checks": ["Single points, in VASP unless another code is named, on r²SCAN+rVV10 structures that the learned potential PET-MAD searched, at 0 K with static nuclei. One-shot HSE06 is HSE06's energy and levels on r²SCAN+rVV10's orbitals, without self-consistency. It hasn't been checked against measurements. A search with twice the effort, from another seed, found a lower form, by over 0.02 J/m², in 3 of 34 films with an ending or moved ions that keep their phase. The largest gain was 0.09 J/m², or 8% of their mean surface energy. The records give the forms so found, but a film with no such start may have missed as much."], "members": [{"member": "HfO2", "note": "A film that we count as having left this phase is 0.05 J/m² lower in r²SCAN+rVV10.", "r²SCAN+rVV10": 0.689, "r²SCAN": 0.47, "PBEsol": 0.437, "LDA": 0.542, "one-shot HSE06": 0.392, "HSE06": 0.388}, {"member": "ZrO2", "r²SCAN+rVV10": 0.663, "r²SCAN": 0.46, "PBEsol": 0.425, "LDA": 0.538, "one-shot HSE06": 0.39}, {"member": "Hf0.5Zr0.5O2", "note": "A film that we count as having left this phase is 0.01 J/m² lower in r²SCAN+rVV10. The bare film that its change counts from is only metastable, 0.30 J/m² over one that has left the phase, in r²SCAN+rVV10.", "r²SCAN+rVV10": 0.641, "r²SCAN": 0.432, "PBEsol": 0.408, "LDA": 0.509, "one-shot HSE06": 0.365, "HSE06": 0.36}], "agreement": {"margin": 0.02, "all methods": {"on_each_member's_sign": {"agree": 3, "disagree": 0}, "on_each_pair's_order": {"agree": 1, "disagree": 0, "too_close_to_tell": 2}}, "r²SCAN against r²SCAN+rVV10": {"on_each_member's_sign": {"agree": 3, "disagree": 0}, "on_each_pair's_order": {"agree": 2, "disagree": 0, "too_close_to_tell": 1}, "mean_difference": -0.21, "mean_absolute_difference_as_percent_of_the_mean_size": 31.7, "mean_absolute_difference_in_changes_between_members_as_percent_of_their_mean_size": 33.3}, "PBEsol against r²SCAN+rVV10": {"on_each_member's_sign": {"agree": 3, "disagree": 0}, "on_each_pair's_order": {"agree": 1, "disagree": 0, "too_close_to_tell": 2}, "mean_difference": -0.241, "mean_absolute_difference_as_percent_of_the_mean_size": 36.3, "mean_absolute_difference_in_changes_between_members_as_percent_of_their_mean_size": 39.6}, "LDA against r²SCAN+rVV10": {"on_each_member's_sign": {"agree": 3, "disagree": 0}, "on_each_pair's_order": {"agree": 2, "disagree": 0, "too_close_to_tell": 1}, "mean_difference": -0.135, "mean_absolute_difference_as_percent_of_the_mean_size": 20.3, "mean_absolute_difference_in_changes_between_members_as_percent_of_their_mean_size": 45.8}, "one-shot HSE06 against r²SCAN+rVV10": {"on_each_member's_sign": {"agree": 3, "disagree": 0}, "on_each_pair's_order": {"agree": 2, "disagree": 0, "too_close_to_tell": 1}, "mean_difference": -0.282, "mean_absolute_difference_as_percent_of_the_mean_size": 42.4, "mean_absolute_difference_in_changes_between_members_as_percent_of_their_mean_size": 50.0}, "HSE06 against r²SCAN+rVV10": {"on_each_member's_sign": {"agree": 2, "disagree": 0}, "on_each_pair's_order": {"agree": 1, "disagree": 0}, "mean_difference": -0.291, "mean_absolute_difference_as_percent_of_the_mean_size": 43.8, "mean_absolute_difference_in_changes_between_members_as_percent_of_their_mean_size": 41.7}}}, {"quantity": "the film's energy over the compound's usual crystal, against free HF at 0 K, in meV per cation", "methods_and_checks": ["Single points, in VASP unless another code is named, on r²SCAN+rVV10 structures that the learned potential PET-MAD searched, at 0 K with static nuclei. One-shot HSE06 is HSE06's energy and levels on r²SCAN+rVV10's orbitals, without self-consistency. It hasn't been checked against measurements. A search with twice the effort, from another seed, found a lower form, by over 0.02 J/m², in 3 of 34 films with an ending or moved ions that keep their phase. The largest gain was 0.09 J/m², or 8% of their mean surface energy. The records give the forms so found, but a film with no such start may have missed as much."], "members": [{"member": "HfO2", "note": "A film that we count as having left this phase is 0.05 J/m² lower in r²SCAN+rVV10.", "r²SCAN+rVV10": 325.6, "r²SCAN": 282.4, "PBEsol": 260.1, "LDA": 270.0, "one-shot HSE06": 267.9, "HSE06": 266.1}, {"member": "ZrO2", "r²SCAN+rVV10": 254.4, "r²SCAN": 214.1, "PBEsol": 202.6, "LDA": 211.9, "one-shot HSE06": 210.6}, {"member": "Hf0.5Zr0.5O2", "note": "A film that we count as having left this phase is 0.01 J/m² lower in r²SCAN+rVV10. The bare film that its change counts from is only metastable, 0.30 J/m² over one that has left the phase, in r²SCAN+rVV10.", "r²SCAN+rVV10": 280.1, "r²SCAN": 238.6, "PBEsol": 224.7, "LDA": 231.8, "one-shot HSE06": 231.1, "HSE06": 228.5}], "agreement": {"margin": 3.0, "all methods": {"on_each_member's_sign": {"agree": 3, "disagree": 0}, "on_each_pair's_order": {"agree": 3, "disagree": 0}}, "r²SCAN against r²SCAN+rVV10": {"on_each_member's_sign": {"agree": 3, "disagree": 0}, "on_each_pair's_order": {"agree": 3, "disagree": 0}, "mean_difference": -41.7, "mean_absolute_difference_as_percent_of_the_mean_size": 14.5, "mean_absolute_difference_in_changes_between_members_as_percent_of_their_mean_size": 4.1}, "PBEsol against r²SCAN+rVV10": {"on_each_member's_sign": {"agree": 3, "disagree": 0}, "on_each_pair's_order": {"agree": 3, "disagree": 0}, "mean_difference": -57.6, "mean_absolute_difference_as_percent_of_the_mean_size": 20.1, "mean_absolute_difference_in_changes_between_members_as_percent_of_their_mean_size": 19.2}, "LDA against r²SCAN+rVV10": {"on_each_member's_sign": {"agree": 3, "disagree": 0}, "on_each_pair's_order": {"agree": 3, "disagree": 0}, "mean_difference": -48.8, "mean_absolute_difference_as_percent_of_the_mean_size": 17.0, "mean_absolute_difference_in_changes_between_members_as_percent_of_their_mean_size": 18.4}, "one-shot HSE06 against r²SCAN+rVV10": {"on_each_member's_sign": {"agree": 3, "disagree": 0}, "on_each_pair's_order": {"agree": 3, "disagree": 0}, "mean_difference": -50.2, "mean_absolute_difference_as_percent_of_the_mean_size": 17.5, "mean_absolute_difference_in_changes_between_members_as_percent_of_their_mean_size": 19.5}, "HSE06 against r²SCAN+rVV10": {"on_each_member's_sign": {"agree": 2, "disagree": 0}, "on_each_pair's_order": {"agree": 1, "disagree": 0}, "mean_difference": -55.6, "mean_absolute_difference_as_percent_of_the_mean_size": 18.3, "mean_absolute_difference_in_changes_between_members_as_percent_of_their_mean_size": 17.4}}}, {"quantity": "the film's gap, in eV", "methods_and_checks": ["Single points, in VASP unless another code is named, on r²SCAN+rVV10 structures that the learned potential PET-MAD searched, at 0 K with static nuclei. One-shot HSE06 is HSE06's energy and levels on r²SCAN+rVV10's orbitals, without self-consistency. The crystals' ionisation energies in HSE06, one-shot or self-consistent, against 9 from photoemission on oxides and GaN: 7% off on average (our mark is 10%), and 3 are too large in size; the changes between them are 71% off (mark 50%), and 24 of 27 go the right way. This missed our marks. A search with twice the effort, from another seed, found a lower form, by over 0.02 J/m², in 3 of 34 films with an ending or moved ions that keep their phase. The largest gain was 0.09 J/m², or 8% of their mean surface energy. The records give the forms so found, but a film with no such start may have missed as much. With hydrogen on the faces, the levels depend on which of several nearly tied arrangements is lowest. In 33 of our first 94 watered films with several forms, those within 0.1 eV of each other differed by over 0.5 eV in the vacuum's step, and by up to 1.9 eV, or 30% of an ionisation energy. One-shot gaps are wider than self-consistent ones by 10% in TiO2, 32% in CeO2, and within 5% of them in our other compounds that had both."], "members": [{"member": "HfO2", "note": "A film that we count as having left this phase is 0.05 J/m² lower in r²SCAN+rVV10.", "r²SCAN+rVV10": 4.9, "one-shot HSE06": 6.09, "HSE06": 5.97}, {"member": "ZrO2", "r²SCAN+rVV10": 4.55, "one-shot HSE06": 5.77}, {"member": "Hf0.5Zr0.5O2", "note": "A film that we count as having left this phase is 0.01 J/m² lower in r²SCAN+rVV10. The bare film that its change counts from is only metastable, 0.30 J/m² over one that has left the phase, in r²SCAN+rVV10.", "r²SCAN+rVV10": 4.62, "one-shot HSE06": 5.85, "HSE06": 5.76}], "agreement": {"margin": 0.05, "all methods": {"on_each_member's_sign": {"agree": 3, "disagree": 0}, "on_each_pair's_order": {"agree": 3, "disagree": 0}}, "one-shot HSE06 against r²SCAN+rVV10": {"on_each_member's_sign": {"agree": 3, "disagree": 0}, "on_each_pair's_order": {"agree": 3, "disagree": 0}, "mean_difference": 1.21, "mean_absolute_difference_as_percent_of_the_mean_size": 25.9, "mean_absolute_difference_in_changes_between_members_as_percent_of_their_mean_size": 11.4}, "HSE06 against r²SCAN+rVV10": {"on_each_member's_sign": {"agree": 2, "disagree": 0}, "on_each_pair's_order": {"agree": 1, "disagree": 0}, "mean_difference": 1.1, "mean_absolute_difference_as_percent_of_the_mean_size": 23.2, "mean_absolute_difference_in_changes_between_members_as_percent_of_their_mean_size": 25.0}}}, {"quantity": "the crystal's ionisation energy through the film's faces, as their mean, in eV", "methods_and_checks": ["Single points, in VASP unless another code is named, on r²SCAN+rVV10 structures that the learned potential PET-MAD searched, at 0 K with static nuclei. One-shot HSE06 is HSE06's energy and levels on r²SCAN+rVV10's orbitals, without self-consistency. The crystals' ionisation energies in HSE06, one-shot or self-consistent, against 9 from photoemission on oxides and GaN: 7% off on average (our mark is 10%), and 3 are too large in size; the changes between them are 71% off (mark 50%), and 24 of 27 go the right way. This missed our marks. A search with twice the effort, from another seed, found a lower form, by over 0.02 J/m², in 3 of 34 films with an ending or moved ions that keep their phase. The largest gain was 0.09 J/m², or 8% of their mean surface energy. The records give the forms so found, but a film with no such start may have missed as much. With hydrogen on the faces, the levels depend on which of several nearly tied arrangements is lowest. In 33 of our first 94 watered films with several forms, those within 0.1 eV of each other differed by over 0.5 eV in the vacuum's step, and by up to 1.9 eV, or 30% of an ionisation energy. One-shot gaps are wider than self-consistent ones by 10% in TiO2, 32% in CeO2, and within 5% of them in our other compounds that had both."], "members": [{"member": "HfO2", "note": "A film that we count as having left this phase is 0.05 J/m² lower in r²SCAN+rVV10.", "r²SCAN+rVV10": 7.63, "one-shot HSE06": 8.33, "HSE06": 8.36}, {"member": "ZrO2", "r²SCAN+rVV10": 7.69, "one-shot HSE06": 8.4}, {"member": "Hf0.5Zr0.5O2", "note": "A film that we count as having left this phase is 0.01 J/m² lower in r²SCAN+rVV10. The bare film that its change counts from is only metastable, 0.30 J/m² over one that has left the phase, in r²SCAN+rVV10.", "r²SCAN+rVV10": 7.64, "one-shot HSE06": 8.34, "HSE06": 8.35}], "agreement": {"margin": 0.05, "all methods": {"on_each_member's_sign": {"agree": 3, "disagree": 0}, "on_each_pair's_order": {"agree": 1, "disagree": 0, "too_close_to_tell": 2}}, "one-shot HSE06 against r²SCAN+rVV10": {"on_each_member's_sign": {"agree": 3, "disagree": 0}, "on_each_pair's_order": {"agree": 1, "disagree": 0, "too_close_to_tell": 2}, "mean_difference": 0.703, "mean_absolute_difference_as_percent_of_the_mean_size": 9.2, "mean_absolute_difference_in_changes_between_members_as_percent_of_their_mean_size": null}, "HSE06 against r²SCAN+rVV10": {"on_each_member's_sign": {"agree": 2, "disagree": 0}, "on_each_pair's_order": {"agree": 0, "disagree": 0, "too_close_to_tell": 1}, "mean_difference": 0.72, "mean_absolute_difference_as_percent_of_the_mean_size": 9.4, "mean_absolute_difference_in_changes_between_members_as_percent_of_their_mean_size": null}}}, {"quantity": "the mean surface stress, in N/m", "methods_and_checks": ["Single points, in VASP unless another code is named, on r²SCAN+rVV10 structures that the learned potential PET-MAD searched, at 0 K with static nuclei. One-shot HSE06 is HSE06's energy and levels on r²SCAN+rVV10's orbitals, without self-consistency. It hasn't been checked against measurements. A search with twice the effort, from another seed, found a lower form, by over 0.02 J/m², in 3 of 34 films with an ending or moved ions that keep their phase. The largest gain was 0.09 J/m², or 8% of their mean surface energy. The records give the forms so found, but a film with no such start may have missed as much."], "members": [{"member": "HfO2", "note": "A film that we count as having left this phase is 0.05 J/m² lower in r²SCAN+rVV10.", "r²SCAN+rVV10": 0.5}, {"member": "ZrO2", "r²SCAN+rVV10": 0.8}, {"member": "Hf0.5Zr0.5O2", "note": "A film that we count as having left this phase is 0.01 J/m² lower in r²SCAN+rVV10. The bare film that its change counts from is only metastable, 0.30 J/m² over one that has left the phase, in r²SCAN+rVV10.", "r²SCAN+rVV10": 0.52}]}]}